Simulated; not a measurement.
{"formula": "Ga8As7P", "space_group": "F-43m", "property": "relaxed structure and formation energy", "method": {"name": "r²SCAN", "program": "dft", "known_error": "On compounds other than oxides and halides in our tests, it missed measured formation enthalpies by 0.06 eV per atom and volumes by 1.6% on average. Its competing phases and elements may have used one too. Put on one zero, their energies agreed within 0.13 meV per atom in nine of ten, but about one magnetic run in fifty ended in another state."}, "notes": ["A learned potential took the relaxation's first steps, and DFT finished it. No distortion of lower symmetry was looked for, except any that an order of spins or orbitals brings, so the crystal may be unstable against one.", "The hull is built from a list of measured and predicted phases of these elements, in the same method. Most of those were relaxed by a learned potential and then loosely by DFT, which in a few left the potential's cell as it was.", "A label such as Ga1 counts that element's sites, in the structure's order.", "Our list of phases has no other structure of this formula, so none was compared.", "The gap in r²SCAN is typically 20 to 30% too narrow, by our tests."], "caution": "Some of these results are doubtful; see the notes after them.", "values": {"formation_energy_eV_per_atom": -0.459, "energy_above_hull_meV_per_atom": 3, "cohesive_energy_eV_per_atom": 3.35, "band_gap_eV": 1.1, "density_g_per_cm3": 5.15, "volume_Å3_per_atom": 22.42, "magnetic_order": "none", "dimensions_of_bonding": 3, "is_polar": false, "nearest_neighbours_Å": {"Ga–P": 2.4, "Ga–As": 2.44}, "neighbours": {"Ga1": "4 As at 2.44 Å [GaAs₄ tetrahedron]", "Ga2": "1 P at 2.40 Å and 3 As at 2.46 Å [GaPAs₃ tetrahedron]", "As1": "4 Ga at 2.44 Å", "As2": "4 Ga (2 at 2.44 and 2 at 2.46 Å)", "P": "4 Ga at 2.40 Å"}, "shortest_distances_of_other_pairs_Å": {"Ga–Ga": 3.91}, "lowest_mixture_of_other_formulas": [{"formula": "GaAs", "space_group": "F-43m", "share_of_atoms": 0.875, "formation_energy_eV_per_atom": -0.454, "structure_is_from": "the Materials Project"}, {"formula": "GaP", "space_group": "F-43m", "share_of_atoms": 0.125, "formation_energy_eV_per_atom": -0.526, "structure_is_from": "the Materials Project"}], "energy_above_that_mixture_meV_per_atom": 3}, "structure": {"cell": {"a": 11.278}, "sites": [["Ga", "16e", 0.1251, 0.1251, 0.1251], ["Ga", "16e", 0.6227, 0.6227, 0.6227], ["As", "4a", 0, 0, 0], ["As", "24g", -0.0001, 0.25, 0.25], ["P", "4b", 0.5, 0.5, 0.5]], "relaxed_in": "r²SCAN", "before_relaxation": {"source": "an ordered model of a disordered alloy, made by putting other elements into a structure from the Materials Project or the Crystallography Open Database and relaxing it with the learned potential PET-OMat", "space_group": "F-43m", "cell": {"a": 11.448}, "sites": [["Ga", "16e", 0.1252, 0.1252, 0.1252], ["Ga", "16e", 0.6224, 0.6224, 0.6224], ["As", "4a", 0, 0, 0], ["As", "24g", 0, 0.25, 0.25], ["P", "4b", 0.5, 0.5, 0.5]]}}, "notes_on_the_results": {"notes": ["Through its 4 As, Ga1 shares corners with 12 Ga (Ga–As–Ga 109°). Through its 3 As and 1 P, Ga2 shares corners with 12 Ga (Ga–P/As–Ga 109 to 111°).", "The formation energy is relative to α-Ga, black As (not its usual form) and black P (measured enthalpies usually start from red P or else from white P, which lies higher).", "No moments survive from a start with parallel spins.", "Whether the band gap is direct is left open, since the calculated cell is nearly 8 copies of a smaller one, whose bands it folds together."]}, "run_times": {"relaxation_and_ground_state": ["The learned potential PET-MAD, first guess at the structure, which DFT may not use (16 atoms): 11 s on 4 vCPUs (Intel Xeon).", "r²SCAN single point, 2 runs (16 atoms): 15 s (3×3×3 k-mesh, spin-polarised) and 17 s (5×5×5 k-mesh) on 4 vCPUs (AMD EPYC).", "r²SCAN relaxation (16 atoms, 3×3×3 k-mesh, 5 steps): 16 s on 4 vCPUs (AMD EPYC).", "r²SCAN single point with band energies, 2 runs (16 atoms, 3×3×3 k-mesh): 11 s (bands at 2 k-points) and 20 s (bands at 20 k-points) on 4 vCPUs (AMD EPYC).", "Together these used 6.0 vCPU-minutes."]}}